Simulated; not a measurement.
{"formula": "BaZn2Sn2", "space_group": "I4/mmm", "property": "electric field gradients and quadrupole couplings", "method": {"name": "r²SCAN", "program": "dft", "known_error": "In our tests on 74 crystals, 83 quadrupole couplings of various elements lay typically 10% from the measured ones, and within 25% four times in five, though small ones can be far off."}, "notes": ["The gradients are for atoms at rest. Vzz is the tensor's principal value of largest size. A coupling is the size of eQVzz/h, for the isotope's tabulated quadrupole moment Q (Stone, IAEA, INDC(NDS)-0833, 2021).", "Spin–orbit coupling is left out, which can move the gradients at and beside Sn. In our tests it moved some heavy elements' by next to nothing, and Bi's in Bi₂Se₃ by over half."], "caution": "Some of these results are doubtful; see the notes after them.", "structure": {"cell": {"a": 4.694, "c": 11.552}, "sites": [["Ba", "2a", 0, 0, 0], ["Zn", "4e", 0, 0, 0.3924], ["Sn", "4d", 0, 0.5, 0.25]], "relaxed_in": "r²SCAN", "starting_structure": "a calculated one from the Alexandria database"}, "values": {"sites": {"Ba": {"Vzz_1e21_V_per_m2": 2.5, "asymmetry": 0.0, "isotope": "137Ba", "quadrupole_coupling_size_MHz": 14.3, "highest_NQR_line_MHz": 7.14}, "Zn": {"Vzz_1e21_V_per_m2": -4.08, "asymmetry": 0.0, "Vzz_axis": "along c (towards a neighbouring Zn)", "isotope": "67Zn", "quadrupole_coupling_size_MHz": 12.0, "highest_NQR_line_MHz": 3.61}, "Sn": {"Vzz_1e21_V_per_m2": -20.5, "asymmetry": 0.0}}}, "ground_state": {"method": "r²SCAN", "program": "dft", "energy_above_hull_meV_per_atom": 30, "magnetic_order": "none"}, "notes_on_the_results": {"notes": ["At Ba and Sn, a coarser mesh of k-points may change the gradient by up to a quarter, or by 0.04 × 10²¹ V/m² where it is small.", "The remaining notes are on the crystal's structure and ground state.", "The crystal lies 30 meV per atom above another structure of this formula, a measured one (COD 7222661) in space group P4/nmm."]}, "run_times": {"this_property": ["r²SCAN single point with electric field gradients, 2 runs (5 atoms): 19 s (1,600 k-points) and 29 s (3,087 k-points) on 4 vCPUs (Intel Xeon)."]}}